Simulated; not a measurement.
{"formula": "InGaAs2", "space_group": "I-42d", "property": "point defect", "of": {"defect": "Er on In's site"}, "method": {"name": "HSE06 supercell at one k-point, with the atoms held where r²SCAN+rVV10 left them after a search in PBEsol, and corrected for its size, with the 4f electrons of Er held in the core, as many as Er³⁺ has", "program": "VASP 6.6.1, with our DFT code for the band gap and the permittivities, and pydefect 0.10.1 for the correction", "known_error": "This sort of defect wasn't checked systematically, but donors' levels deeper than 0.1 eV were 0.3 eV from measured ones on average, and anion vacancies' 0.5 eV; any level at which the 4f shell of Er gains or loses an electron is missing, and so is any charge that needs one."}, "notes": ["VASP then ran HSE06 on one of the defect's structures and on the perfect cell, with the atoms held. Those are the states that were stable in r²SCAN or might become so, and the hybrid hasn't tested any other charge. The valence-band top is the perfect cell's highest level, moved by r²SCAN's step from its k-point to the true top, and the gap of 0.9 eV is HSE06's by our DFT code.", "The 4f electrons of Er are held in the core, so any band edge, level or trapping that they would bring is left out.", "An electron that might trap itself beside it wasn't sought. Only the nearest neighbours are listed, so longer bonds may be left out."], "caution": "Some of these results are doubtful; see the notes after them.", "structure": {"cell": {"a": 5.875, "c": 11.654}, "sites": [["In", "4a", 0, 0, 0], ["Ga", "4b", 0, 0, 0.5], ["As", "8d", 0.2757, 0.25, 0.125]], "relaxed_in": "r²SCAN+rVV10", "starting_structure": "a calculated one from the Alexandria database"}, "values": {"host_band_gap_eV": 0.86, "stable_charges": [0], "transition_levels": []}, "ground_state": {"method": "r²SCAN+rVV10", "program": "our DFT code", "energy_above_hull_meV_per_atom": 8, "magnetic_order": "none"}, "notes_on_the_results": {"notes": ["Charges from +2 to −4 were calculated, in a supercell of 48 atoms whose images lie 11.0 Å apart. There, at one mean-value k-point, away from Γ, VASP relaxed 22 defect structures with PBEsol, and then, with r²SCAN+rVV10, the best at each charge that the defect held. A relaxation stops, often at its first step in the second functional, once it is predicted to gain under 4 meV more in the first or 8 meV in the second, and that gain is counted. One that runs out of steps may have up to 50 meV left. The size correction (after Kumagai and Oba) uses a static permittivity of 13.8 to 13.9 by axis, from our DFT code's perturbation theory with r²SCAN. That functional gives this crystal a direct gap of only 0.53 eV, so the permittivity is a rough one, from a coarse k-mesh that avoids the points of high symmetry.", "The defect is neutral at every Fermi level, with no level found in the gap. No positive state was found to be stable in the gap. No negative state was found to be stable in the gap.", "Counting from the valence-band top, the study from r²SCAN+rVV10's energies, in the same gap, has no level in the gap.", "At a charge of 0, it has 4 As at 2.72 Å, where In had 4 As at 2.63 Å.", "The remaining notes are on the crystal's structure and ground state.", "Only estimates put some other structures of this formula higher, so one may still be lower. They rest partly on a stored DFT result in our DFT code's r²SCAN, shifted by a fit to the scale of our DFT code's r²SCAN+rVV10, and partly on a structure that a learned potential relaxed, and DFT didn't.", "At its size, the gap in r²SCAN+rVV10 is typically 20 to 40% too narrow, by our tests, and can be under half the real one."]}, "run_times": {"this_property": ["Our DFT code, r²SCAN single point, 2 runs (8 atoms): 7 s (75 k-points) and 13 s (200 k-points) on 4 vCPUs (AMD EPYC).", "Our DFT code, r²SCAN single point with band energies, 3 runs (8 atoms): from 10 s (5×5×5 k-mesh, bands at 4 k-points) to 21 s (147 k-points, bands at 70 k-points) on 4 vCPUs (AMD EPYC), summing to 42 s.", "Our DFT code, HSE06 single point (8 atoms, 75 k-points): 31 s on 16 vCPUs (AMD EPYC).", "Our DFT code, r²SCAN DFPT permittivity and Born charges with their ground state (8 atoms, 75 k-points): 9.6 min on 4 vCPUs (AMD EPYC).", "Our DFT code, r²SCAN DFPT Γ-point phonons with their ground state (8 atoms, 75 k-points): 8.4 min on 16 vCPUs (AMD EPYC).", "pydefect, finite-size charge corrections, 23 runs: 2 to 4 s each on 4 vCPUs (AMD EPYC), summing to 56 s.", "Its runs, timed or not, include those on the perfect crystal, and the semilocal search for the defect's structures."]}}